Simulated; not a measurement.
{"reaction": "SiFCl3 → SiCl3 + F", "what": "Loss of F from trichlorofluorosilane as a radical, in the gas", "about": "Each species is calculated as one uncharged molecule in vacuum, in its lowest form found, whatever its form in a real solid, liquid or vapour. Molecules are chosen to fill series, and some have never been made.", "series": ["Loss of F from MFCl3 as a radical, in the gas", "Loss of X from SiCl3X as a radical, in the gas", "Loss of F from SiFZ3 as a radical, in the gas", "Loss of F from SiFₙCl₄₋ₙ as a radical, in the gas"], "method": {"program": "The DFT code, in Gaussian basis sets, with all electrons and scalar relativity (X2C).", "structures": "Shapes, conformers and spins were searched with the learned potential OrbMol-v2. The lowest few of each spin were then relaxed in PBE0-D3(BJ), which also gave the harmonic vibrations. That used x2c-TZVPPall on C and H, and the energies' basis on other atoms.", "energies": "Single points on those structures, each with a search for lower electronic states, in x2c-TZVPPall (quadruple zeta from K on) with added diffuse functions, and with no counterpoise correction. Open shells are unrestricted, and so is a singlet where that lowers it. Each species has the spin that is lowest in ωB97M-V, which is the main method. ωB97M(2) is a double hybrid.", "CCSD(T)": "On restricted Hartree–Fock orbitals, in x2c-TZVPPall, plus MP2's change on going to x2c-QZVPPall with added diffuse functions. Hf to Hg instead have cc-pwCVTZ-PP and cc-pwCVQZ-PP, with core potentials. The valence is correlated, with any shells just under it, and the rest is frozen. It isn't extrapolated to a complete basis.", "thermal_terms": "An ideal gas at 1 bar, of rigid rotors with PBE0-D3(BJ)'s unscaled harmonic vibrations. The entropy of modes under about 100 cm⁻¹ is damped by Grimme's formula. Only one conformer counts, so entropies and free energies of floppy molecules are rough. All the methods share these terms, and the spin–orbit shift.", "charges_and_bond_orders": "Intrinsic charges and spin populations come from the DFT code's own form of intrinsic atomic orbitals, and bond orders are Wiberg–Mayer indices in similar orbitals.", "spin_orbit_coupling": "Only degenerate radicals' first-order lowering is counted, from their PBE0 orbitals, or for a free atom from the DFT code's built-in PBE atom."}, "check_against_measurements": "On 36 measured main-group bond enthalpies (nearly all to H, halogens or alkyls, and none of them to Ga or In), ωB97M-V is off by a mean of 10 kJ/mol (3.1%), and passes the marks that were set beforehand. Its changes between like molecules are 18% off, and 40 of the 40 clear ones have the right sign. The other methods' mean errors are PBE0-D3(BJ) 4.7% on 39, r²SCAN-D4 5.4% on 39, ωB97M(2) 3.3%, CCSD(T) 3.3% on 38. Cases that the two ωB97M functionals were probably fitted to don't count for those.", "check_of_the_search": "Of 139 random reactions that were searched again, with 2.5 times the effort and other random starts, 0 of 263 species and 2 of 32 saddles came out over 4 kJ/mol lower. The largest fall in a barrier was 41 kJ/mol (13%). The reaction enthalpies moved by a mean of 0.1 kJ/mol (0.04%). That leaves out 1 whose repeat hadn't ended.", "products_less_reactants": {"enthalpy_at_298_K_kJ_per_mol": {"ωB97M-V": 644.2, "PBE0-D3(BJ)": 614.3, "r²SCAN-D4": 624.3, "ωB97M(2)": 642.0, "CCSD(T)": 645.4}, "agreement": "The 5 values agree on its sign. They span 31 kJ/mol, or 5% of ωB97M-V's.", "its_parts_kJ_per_mol": {"ωB97M-V electronic energy": 651.2, "spin–orbit shift": -1.7, "PBE0-D3(BJ) zero-point energy": -9.4, "heating to 298 K": 4.1}, "PBE0-D3(BJ)_entropy_at_298_K_J_per_mol_K": 147, "ωB97M-V_Gibbs_energy_at_1_bar_kJ_per_mol": {"298 K": 600, "500 K": 570, "700 K": 540}, "D3(BJ)_dispersion's_part_of_PBE0's_value_kJ_per_mol": 1.8}, "the_broken_bond_in_PBE0-D3(BJ)": {"ligand": "F", "distances_Å": {"Si–F": 1.575}, "bond_order": 0.66, "relaxed_force_constant_N_per_m": 575, "ligand's_intrinsic_charge_e": -0.54, "ligand's_Bader_charge_e": -0.85, "electronic_energy_to_part_the_unrelaxed_fragments_kJ_per_mol": 623, "their_relaxation_afterwards_kJ_per_mol": {"the rest": -3, "the ligand": 0}}, "ceilings_on_the_rate": {"method": "A rough ceiling, as no path was searched: the equilibrium constant, times the rate at which the two products would rejoin if every collision of hard spheres 5 Å across did so, and at most kT/h. A barrier to rejoining, a change of spin or the need to line up makes the real rate lower, perhaps by powers of ten. It's the forward rate alone, in the high-pressure limit, so a small molecule at a reactor's pressure can be far slower, and a surface far faster. The rates aren't checked against measurements, and an error of 10 kJ/mol changes one 8-fold at 300 °C. The methods share their entropies, whose error can be tenfold too, and isn't in the spread.", "200 °C": {"log10_of_the_rate_per_s": {"ωB97M-V": -53.4, "PBE0-D3(BJ)": -50.1, "r²SCAN-D4": -51.2, "ωB97M(2)": -53.2, "CCSD(T)": -53.6}, "spread_across_methods_in_powers_of_ten": 3.4, "in_ωB97M-V": {"set_by": "the products' parting", "ΔH_kJ_per_mol": 645, "log10_of_the_prefactor_of_exp(−ΔH/RT)_per_s": 17.8}}, "300 °C": {"log10_of_the_rate_per_s": {"ωB97M-V": -41.0, "PBE0-D3(BJ)": -38.3, "r²SCAN-D4": -39.2, "ωB97M(2)": -40.8, "CCSD(T)": -41.2}, "spread_across_methods_in_powers_of_ten": 2.8, "in_ωB97M-V": {"set_by": "the products' parting", "ΔH_kJ_per_mol": 645, "log10_of_the_prefactor_of_exp(−ΔH/RT)_per_s": 17.8}}, "400 °C": {"log10_of_the_rate_per_s": {"ωB97M-V": -32.3, "PBE0-D3(BJ)": -30.0, "r²SCAN-D4": -30.8, "ωB97M(2)": -32.2, "CCSD(T)": -32.4}, "spread_across_methods_in_powers_of_ten": 2.4, "in_ωB97M-V": {"set_by": "the products' parting", "ΔH_kJ_per_mol": 645, "log10_of_the_prefactor_of_exp(−ΔH/RT)_per_s": 17.7}}}, "species": [{"species": "SiFCl3", "name": "trichlorofluorosilane", "formula": "Cl3FSi", "spin": "singlet", "starts_relaxed": {"by the learned potential": 16, "by DFT, until clearly higher": 3}, "in_PBE0-D3(BJ)": {"bonds_to_the_centre": [{"ligand": "F", "count": 1, "distances_Å": {"Si–F": 1.575}, "bond_order": 0.66, "relaxed_force_constant_N_per_m": 575, "ligand's_intrinsic_charge_e": -0.54}, {"ligand": "Cl", "count": 3, "distances_Å": {"Si–Cl": 2.014}, "bond_order": 0.93, "relaxed_force_constant_N_per_m": 320, "ligand's_intrinsic_charge_e": -0.28}], "angles_degrees": {"Cl–Si–Cl": [111], "Cl–Si–F": [108]}, "centre's_charge_e": {"intrinsic": 1.4, "Bader": 3.07}, "dipole_moment_D": 0.56, "highest_filled_level_eV": -9.64, "orbital_gap_eV": 8.96, "zero_point_energy_kJ_per_mol": 22.6, "entropy_at_298_K_J_per_mol_K": 332, "strongest_harmonic_infrared_bands_[cm⁻¹,km/mol]": [[231, 4], [274, 29], [462, 5], [638, 441], [936, 136]], "atoms_Å": "Si 0.000 0.000 0.000; F 1.144 -0.869 -0.645; Cl 0.651 1.901 0.144; Cl -0.413 -0.747 1.825; Cl -1.621 -0.102 -1.192"}}, {"species": "SiCl3", "name": "silicon trichloride", "formula": "Cl3Si", "spin": "doublet", "⟨S²⟩_in_ωB97M-V": 0.752, "starts_relaxed": {"by the learned potential": 16, "by DFT, until clearly higher": 3}, "in_PBE0-D3(BJ)": {"bonds_to_the_centre": [{"ligand": "Cl", "count": 3, "distances_Å": {"Si–Cl": 2.043}, "bond_order": 0.97, "relaxed_force_constant_N_per_m": 277, "ligand's_intrinsic_charge_e": -0.28}], "angles_degrees": {"Cl–Si–Cl": [109]}, "centre's_charge_e": {"intrinsic": 0.83, "Bader": 2.2}, "centre's_intrinsic_spin_population": 0.73, "dipole_moment_D": 0.56, "highest_filled_level_eV": -7.11, "orbital_gap_eV": 3.62, "zero_point_energy_kJ_per_mol": 13.2, "entropy_at_298_K_J_per_mol_K": 320, "strongest_harmonic_infrared_bands_[cm⁻¹,km/mol]": [[162, 2], [237, 5], [470, 19], [586, 336]], "atoms_Å": "Si 0.000 0.000 0.000; Cl 1.492 -1.090 -0.872; Cl 0.584 1.951 0.158; Cl -0.384 -0.747 1.862"}}, {"species": "F", "name": "fluorine atom", "formula": "F", "smiles": "[F]", "spin": "doublet", "⟨S²⟩_in_ωB97M-V": 0.752}], "run_times": ["search over shapes, conformers and spins, with the learned potential OrbMol-v2, 2 runs (4 to 5 atoms): 11 to 12 s each on 4 vCPUs (AMD EPYC).", "PBE0-D3(BJ) relaxations and vibrations, in the DFT code, 3 runs (1 to 5 atoms): 4 to 70 s each on 4 vCPUs (AMD EPYC).", "single points in four functionals, with PBE0's charges and bond orders, in the DFT code, 3 runs (1 to 5 atoms): 3 to 20 s each on 4 vCPUs (AMD EPYC).", "CCSD(T) in a triple-zeta basis, and MP2 in a quadruple-zeta one, in the DFT code, 2 runs (4 to 5 atoms): 12 to 19 s each on 8 vCPUs (AMD EPYC).", "CCSD(T) in a triple-zeta basis, and MP2 in a quadruple-zeta one, in the DFT code (1 atoms): 4 s on 4 vCPUs (AMD EPYC).", "PBE0-D3(BJ) single points of the two unrelaxed fragments, in the DFT code (4 atoms): 7 s on 4 vCPUs (AMD EPYC)."]}